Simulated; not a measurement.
{"material": "amorphous AlN", "defect": "Nb in place of Al", "method": "These results are calculated by density functional theory, in the hybrid HSE06 unless a key names another functional. The film is modelled by 6 periodic cells, with no surface, which were chosen from 12 for a low energy and a wide gap. First the learned potential PET-MAD-S 1.6 quenched them from the melt at about 100 K/ps, with springs to keep hot anions from pairing. r²SCAN then aged each by keeping whichever of over 100 local disturbances lowered it, and r²SCAN+rVV10 relaxed it to zero stress. Plain r²SCAN then relaxed its atoms once more. Each site is a random Al atom of a cell. The film only relaxes about the defect, and isn't melted or annealed with it, so an impurity that was there during growth may be bonded otherwise. Our plane-wave PAW DFT code relaxed each charge at fixed volume and spin, first in r²SCAN (500 eV) from distorted starts and from the neighbouring charges' structures, and then in HSE06 (450 eV) from the best of those, at the k-point (¼, ¼, ¼), with Γ too for the band edges. Spin–orbit coupling and zero-point motion are left out. Charged cells have Kumagai and Oba's correction, and vertical levels that of Gake et al., both in our own code, with the film's dielectric constants from perturbation theory in r²SCAN, at Γ in one to three of its cells.", "known_error": "In our tests, mostly on vacancies, H and main-group guests in oxides and nitrides, a site's thermodynamic level in HSE06 moved by 0.05 eV in VASP at the same structures (root mean square), by 0.2 in a cell four times as large, and by 0.2 with 60% more starts, which moved a mean of six sites by 0.1. Most hardly moved, and a few by 1 eV or more. Those starts moved HSE06's vertical levels by 0.4 eV, and formation energies in both HSE06 and r²SCAN by 0.2, apart from two sites in Si₃N₄. Where we compared them, HSE06's gaps of such cells lay from about 1.5 eV under measured ones (SiO₂ and AlN) to about 1 over (Nb₂O₅), so whether a level near an edge is in a real film's gap isn't settled.", "check_against_measurements": "We found no measured level of an identified defect in an amorphous nitride. In HSE06, eleven vertical levels in amorphous oxides were 0.9 eV from measured absorption, photoemission and detrapping energies (root mean square), which misses our bar of 0.6, though an absorption also has the attraction that these leave out. The error in a change was 1.2 eV, against 2.1 for predicting none. HSE06's thermodynamic levels in two silicate glasses failed against redox potentials in melts: under 80% of pairs were in order, and changes were worse than predicting none. A melt compensates each charge and these cells don't, and the errors follow the defect's charge, by about 1 eV for each unit.", "definitions": "A level is the Fermi level at which two relaxed charges are equal in energy, whatever barrier lies between them. A vertical level keeps the atoms of its first charge, and has no attraction between electron and hole. Each method's edges are its own highest filled and lowest empty levels of the same cell with nothing added. They can be tail states, and they and the film's own traps can lie on the miscoordinated atoms that a fast quench leaves. U is the level at which a charge gains an electron less that at which it loses one. It is given only at sites where every carrier is on or beside the defect, and the spin on the Nb changes in both steps with no bond between anions made or broken, so its mean needn't be the difference of the mean levels. A carrier counts as spread if under about half of it lies in a sphere of 15 atoms' volume. So small a cell can't hold a shallow, hydrogen-like state. A state with no unpaired electron is spin-restricted. Each method has its own state of each charge, which is the lowest that it found, except that one with a spread carrier has to be 0.7 eV lower to count, and one with a carrier trapped elsewhere 0.5 eV. Charges that weren't tried can be lower, as the film itself can trap further carriers. A bond is any contact within 0.45 Å of the covalent radii's sum that no third atom bridges at over 80°. Formation energies have the Fermi level at the method's own valence edge, and exchange atoms with bcc Nb and fcc Al. They leave out what the glass itself gained, where undoing the defect shows a gain. If the Nb held all the change, its formal valence would be the charge plus 3. An atom's spin or share is that in its Voronoi cell.", "charges_tried": ["+2", "+1", "0", "−1"], "site": "2 of 6", "place_angstrom": [8.0, 5.12, 9.97], "bonds_of_the_Al_that_was_there_in_r2scan": "N at 1.84, N at 1.95, N at 1.98, N at 1.99 Å", "the_host_cells_atoms_by_number_of_bonds_in_r2scan": {"Al": {"4": 53, "5": 1}, "N": {"3": 3, "4": 47, "5": 4}}, "structure_before_relaxing_made_from_the_r2scan_host": {"lattice_angstrom": [[10.742, 0.172, 0.075], [0.171, 10.471, 0.019], [0.075, 0.019, 10.5]], "positions_angstrom": {"Al1": [9.69, 9.72, 7.01], "Al2": [7.96, 9.55, 8.85], "Al3": [1.44, 8.72, 1.85], "Al4": [10.16, 3.33, 4.6], "Al5": [1.28, 1.57, 2.38], "Al6": [2.78, 4.2, 3.59], "Al7": [6.83, 9.28, 5.99], "Al8": [10.4, 0.65, 5.07], "Al9": [3.72, 4.51, 6.25], "Al10": [6.94, 7.58, 0.32], "Al11": [4.84, 2.05, 5.24], "Al12": [9.15, 7.67, 5.15], "Al13": [3.3, 7.26, 6.69], "Al14": [6.4, 3.87, 7.47], "Al15": [8.23, 5.8, 2.76], "Al16": [6.17, 9.57, 2.76], "Al17": [10.28, 2.61, 10.4], "Al18": [5.05, 0.64, 0.09], "Al19": [1.23, 2.84, 7.43], "Al20": [0.98, 8.17, 5.29], "Al21": [10.29, 7.04, 7.98], "Al22": [7.89, 0.33, 0.85], "Al23": [9.66, 4.16, 7.92], "Al24": [7.35, 6.65, 7.87], "Al25": [6.03, 6.6, 5.17], "Al26": [0.75, 3.98, 2.06], "Al27": [9.0, 8.18, 1.91], "Al28": [2.38, 1.64, 5.2], "Al29": [8.74, 3.0, 1.98], "Al30": [2.7, 0.1, 10.37], "Al31": [10.61, 9.78, 9.91], "Al32": [7.98, 2.14, 9.49], "Al33": [5.94, 2.25, 2.35], "Al34": [1.61, 10.34, 7.5], "Al35": [5.25, 5.43, 2.08], "Al36": [3.67, 3.27, 0.72], "Al37": [10.5, 6.81, 0.25], "Al38": [5.08, 8.67, 8.66], "Al39": [6.81, 4.18, 4.36], "Al40": [0.39, 6.34, 3.15], "Al41": [6.09, 0.75, 7.74], "Al42": [3.8, 10.45, 2.84], "Al43": [4.26, 8.19, 0.99], "Al44": [1.86, 4.78, 9.13], "Al45": [0.87, 5.23, 5.67], "Al46": [8.82, 1.64, 6.78], "Al47": [7.56, 1.15, 4.05], "Al48": [3.49, 7.35, 3.75], "Al49": [4.03, 9.53, 5.79], "Al50": [2.53, 5.95, 1.22], "Al51": [3.65, 2.29, 8.17], "Al52": [4.74, 5.85, 9.6], "Al53": [2.29, 7.85, 9.4], "N54": [0.79, 4.61, 3.87], "N55": [3.53, 5.72, 2.81], "N56": [0.39, 3.41, 9.02], "N57": [9.34, 7.14, 3.39], "N58": [7.48, 7.48, 6.11], "N59": [5.32, 9.75, 7.14], "N60": [4.55, 7.74, 5.32], "N61": [1.57, 7.81, 3.53], "N62": [0.93, 6.51, 9.1], "N63": [2.83, 3.93, 7.79], "N64": [2.39, 3.09, 2.1], "N65": [3.68, 1.76, 9.99], "N66": [10.7, 3.88, 6.39], "N67": [8.13, 2.98, 7.82], "N68": [7.93, 10.48, 7.16], "N69": [1.64, 9.71, 9.27], "N70": [3.88, 7.24, 8.48], "N71": [10.51, 8.65, 0.97], "N72": [5.34, 3.69, 1.46], "N73": [2.52, 7.71, 0.72], "N74": [2.37, 1.4, 7.1], "N75": [3.26, 4.91, 10.36], "N76": [5.11, 0.66, 1.93], "N77": [10.51, 0.79, 7.04], "N78": [9.68, 8.77, 8.57], "N79": [5.3, 2.29, 7.2], "N80": [2.29, 8.91, 6.43], "N81": [6.5, 5.85, 3.45], "N82": [7.02, 9.94, 4.32], "N83": [5.84, 4.86, 5.97], "N84": [10.11, 9.33, 5.25], "N85": [6.37, 5.2, 8.84], "N86": [0.86, 1.57, 4.19], "N87": [4.47, 8.69, 2.73], "N88": [8.46, 3.47, 0.13], "N89": [6.22, 2.47, 4.19], "N90": [2.58, 5.88, 5.79], "N91": [8.96, 5.8, 8.41], "N92": [6.87, 8.1, 9.02], "N93": [9.37, 0.86, 10.11], "N94": [3.4, 3.2, 4.99], "N95": [10.62, 6.93, 6.13], "N96": [10.56, 2.64, 1.69], "N97": [3.75, 0.51, 4.64], "N98": [8.46, 6.46, 0.81], "N99": [8.97, 1.82, 4.99], "N100": [5.36, 6.72, 0.66], "N101": [0.66, 5.66, 1.41], "N102": [6.74, 0.72, 9.64], "N103": [7.73, 1.5, 2.19], "N104": [7.48, 9.09, 1.38], "N105": [2.2, 10.48, 1.74], "N106": [8.65, 4.13, 3.47], "N107": [4.48, 9.54, 10.19], "Nb108": [8.0, 5.12, 9.97]}}, "gap_in_hse06_ev": 3.49, "gap_in_r2scan_ev": 2.74, "levels": [{"charges": "+2/+1", "above_valence_edge_in_hse06_ev": 1.62, "below_conduction_edge_in_hse06_ev": 1.87, "above_valence_edge_in_r2scan_ev": 1.12}, {"charges": "+1/0", "above_valence_edge_in_hse06_ev": 2.43, "below_conduction_edge_in_hse06_ev": 1.05, "above_valence_edge_in_r2scan_ev": 1.91}, {"charges": "0/−1", "above_valence_edge_in_hse06_ev": 3.56, "below_conduction_edge_in_hse06_ev": -0.07, "above_valence_edge_in_r2scan_ev": 2.96, "notes_on_hse06": ["Here it lies above the conduction edge, so charge −1 is at best metastable."]}], "vertical_levels": [{"from_charge": "+2", "to_charge": "+1", "above_valence_edge_in_hse06_ev": 2.53, "below_conduction_edge_in_hse06_ev": 0.96}, {"from_charge": "+1", "to_charge": "+2", "above_valence_edge_in_hse06_ev": 0.78, "below_conduction_edge_in_hse06_ev": 2.71}, {"from_charge": "+1", "to_charge": "0", "above_valence_edge_in_hse06_ev": 3.17, "below_conduction_edge_in_hse06_ev": 0.32}, {"from_charge": "0", "to_charge": "+1", "above_valence_edge_in_hse06_ev": 1.74, "below_conduction_edge_in_hse06_ev": 1.75}, {"from_charge": "−1", "to_charge": "0", "above_valence_edge_in_hse06_ev": 2.4, "below_conduction_edge_in_hse06_ev": 1.09}], "u_by_charge_in_hse06_ev": {"+1": 0.81, "0": 1.13}, "states_in_hse06": [{"charge": "+2", "unpaired_electrons": 0, "lowest_of_the_charges_tried_at_fermi_levels": "below 1.62 eV", "formation_energy_in_r2scan_ev": -0.88, "correction_included_in_hse06_ev": 1.03, "bonds_of_the_added_Nb": "N at 1.85, N at 1.98, N at 2.03, N at 2.28, N at 2.46 Å", "unpaired_electrons_tried_in_either_method": [0], "starts": {"HSE06": 1, "r²SCAN": 8}, "largest_force_ev_per_angstrom": 0.013, "relaxed_positions_of_atoms_that_moved_over_0.15_angstrom": {"Al19": [0.69, 2.37, 7.4], "Al23": [9.54, 4.24, 7.96], "Al24": [7.53, 6.82, 7.8], "Al35": [5.22, 5.54, 2.25], "Al37": [10.39, 6.7, 0.27], "Al44": [1.73, 4.66, 9.1], "Al52": [4.24, 5.41, 9.08], "N63": [3.26, 4.18, 7.97], "N72": [5.51, 3.8, 1.33], "N75": [3.07, 4.82, 10.43], "N85": [6.05, 4.77, 8.98], "N88": [8.3, 3.45, 0.19], "N100": [5.57, 6.58, 0.73], "Nb108": [6.9, 4.79, 10.63]}}, {"charge": "+1", "unpaired_electrons": 1, "carriers": "on or beside the defect", "lowest_of_the_charges_tried_at_fermi_levels": "above 1.62 eV and below 2.43 eV", "formation_energy_in_r2scan_ev": 0.24, "correction_included_in_hse06_ev": 0.34, "bonds_of_the_added_Nb": "N at 1.98, N at 2.01, N at 2.21, N at 2.32, N at 2.49 Å", "atoms_with_most_spin": [{"atom": "Nb108", "spin": 0.73}], "other_minima": [{"uncorrected_energy_over_this_in_hse06_ev": 0.22, "unpaired_electrons": 1}], "unpaired_electrons_tried_in_either_method": [1], "starts": {"HSE06": 2, "r²SCAN": 9}, "largest_force_ev_per_angstrom": 0.029, "relaxed_positions_of_atoms_that_moved_over_0.15_angstrom": {"Al19": [0.69, 2.37, 7.39], "Al23": [9.54, 4.24, 7.98], "Al52": [4.31, 5.5, 9.1], "N63": [3.33, 4.21, 7.98], "N72": [5.55, 3.79, 1.24], "N75": [3.11, 4.85, 10.42], "N85": [6.14, 5.09, 8.79], "Nb108": [7.14, 4.85, 10.52]}}, {"charge": "0", "unpaired_electrons": 2, "carriers": "on or beside the defect", "lowest_of_the_charges_tried_at_fermi_levels": "above 2.43 eV", "formation_energy_in_r2scan_ev": 2.16, "bonds_of_the_added_Nb": "N at 2.08, N at 2.08, N at 2.34, N at 2.39, N at 2.47 Å", "atoms_with_most_spin": [{"atom": "Nb108", "spin": 1.45}], "other_minima": [{"uncorrected_energy_over_this_in_hse06_ev": 0.17, "unpaired_electrons": 2}], "unpaired_electrons_tried_in_either_method": [0, 2], "starts": {"HSE06": 2, "r²SCAN": 11}, "largest_force_ev_per_angstrom": 0.019, "relaxed_positions_of_atoms_that_moved_over_0.15_angstrom": {"Al19": [0.69, 2.38, 7.38], "Al23": [9.53, 4.24, 8.01], "Al52": [4.33, 5.51, 9.08], "N63": [3.32, 4.22, 7.97], "N72": [5.5, 3.76, 1.27], "N75": [3.12, 4.86, 10.41], "N85": [6.13, 5.17, 8.67], "Nb108": [7.18, 4.95, 10.45]}}, {"charge": "−1", "unpaired_electrons": 1, "carriers": "on or beside the defect", "formation_energy_in_r2scan_ev": 5.12, "correction_included_in_hse06_ev": -0.02, "bonds_of_the_added_Nb": "N at 1.98, N at 2.20, N at 2.24, N at 2.56, N at 2.63, N at 2.75 Å", "atoms_with_most_spin": [{"atom": "Nb108", "spin": 0.92}], "other_minima": [{"uncorrected_energy_over_this_in_hse06_ev": -0.27, "unpaired_electrons": 3, "carriers": "some trapped elsewhere in the film"}], "unpaired_electrons_tried_in_either_method": [1, 3], "starts": {"HSE06": 2, "r²SCAN": 16}, "largest_force_ev_per_angstrom": 0.035, "relaxed_positions_of_atoms_that_moved_over_0.15_angstrom": {"N72": [5.45, 3.72, 1.27], "N85": [6.16, 5.16, 8.75], "N98": [8.57, 6.64, 0.81], "N106": [8.68, 4.14, 3.63], "Nb108": [7.41, 4.95, 10.54]}}]}